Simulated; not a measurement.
{"formula": "CeOs4B4", "space_group": "P4_2/n", "property": "altermagnetism and spin splitting", "method": {"name": "r²SCAN", "program": "dft", "known_error": "Its classing of a given order agreed with a second analysis for all 137 antiferromagnets in our tests, so it is as sure as the calculated order and structure."}, "notes": ["These values belong to the calculated collinear order, which may well not be the real one, and another order would have others.", "The values leave out spin–orbit coupling.", "The remaining notes are on the crystal's structure and ground state.", "r²SCAN leaves the 4f electron of trivalent Ce at the Fermi level, which can make an insulator a metal. A partly filled 4f shell has several states in r²SCAN, and a calculation can end in one that is up to 0.1 eV per atom above the lowest.", "In our tests on intermetallic compounds and pnictides of trivalent Ce, HSE06 closed so narrow a gap in about half, and widened it in most others. So the gap in r²SCAN can be too wide as well as too narrow, and the crystal may be a metal.", "r²SCAN can choose the wrong magnetic order, or give one to a crystal that really has none."], "caution": "The crystal's structure or ground state is in some doubt; see the notes after the results.", "structure": {"origin_choice": 2, "cell": {"a": 7.551, "c": 3.998}, "sites": [["Ce", "2a", 0.25, 0.25, 0.25], ["Os", "8g", 0.1056, 0.6418, 0.1397], ["B", "8g", 0.0313, 0.9131, 0.1392]], "relaxed_in": "r²SCAN", "starting_structure": "a calculated one from the Materials Project"}, "values": {"is_altermagnet": false, "largest_spin_moment_within_a_sphere_μB": 0.48}, "ground_state": {"method": "r²SCAN", "program": "dft", "energy_above_hull_meV_per_atom": 0, "magnetic_order": "antiferromagnetic"}, "notes_on_the_results": {"notes": ["In the calculated order, spins are opposed in all of the Ce–Ce pairs at 4.00 Å and in half at 5.70 Å. The real crystal's pattern can be another.", "It isn't an altermagnet, since a translation takes one spin's atoms to the other's, which makes the two spins' bands the same at every k-point. None of the orders that were searched is one.", "The remaining notes are on the crystal's structure and ground state.", "DFT often gives a metal weak moments that the real one lacks, so this one's may not be real."]}}